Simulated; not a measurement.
{"property": "XPS core-level shifts at a defect", "host": "Hf₀.₅Zr₀.₅O₂ in hafnia's polar orthorhombic form, with Hf and Zr in alternate (001) planes", "formula": "HfZrO4", "space_group": "Pc", "defect": "F on a site of O next to Si on a site of Hf", "symbol": "F_O–Si_Hf(-1)", "charge": -1, "series": ["Core-level shifts of F in Hf₀.₅Zr₀.₅O₂ in hafnia's polar orthorhombic form, with Hf and Zr in alternate (001) planes", "Core-level shifts of Si in Hf₀.₅Zr₀.₅O₂ in hafnia's polar orthorhombic form, with Hf and Zr in alternate (001) planes", "Core-level shifts of the host's atoms around a guest on a site of O next to Si on a site of Hf in Hf₀.₅Zr₀.₅O₂ in hafnia's polar orthorhombic form, with Hf and Zr in alternate (001) planes"], "method": "Every value is calculated by DFT, and not measured, in the plane-wave PAW program VASP 6.6.1. The cell has 144 sites, on a lattice from r²SCAN in our DFT code, with one mean-value k-point, a cutoff of 410 eV and the PAW files F, Hf_sv_GW, O, Si_GW and Zr_sv. The start is the lowest state of this charge in an earlier search of many sites, shapes and spins, in r²SCAN and HSE06. Its relaxation is in the meta-GGA r²SCAN, as a closed shell. That state's bonds, charges and core levels are used to choose at most three atoms, within 5.5 Å of the defect. On that structure, r²SCAN, the screened hybrid HSE06 and the GGA PBEsol give each one's binding energy as the difference of two total energies (ΔSCF), without and with a whole core hole. Its electron leaves the cell, the valence electrons relax, and the atoms and the other core electrons are held. The hole has no spin, and there is no spin–orbit coupling. Such an energy holds a constant of the PAW file, so only its shift is given, from a reference in the same supercell. Our own code aligns each cell with the perfect one by its far atoms' core levels, and takes out the potential of a charged defect's images, as Kumagai and Oba's point charges (Phys. Rev. B 89, 195205) in the crystal's calculated static permittivity. Bader charges are from critic2, with the smooth valence density summed in the whole density's basins, so they can differ from all-electron ones. The warm-ups start from neutral atoms' density, which in a charged cell draws a harmless warning from VASP's mixer (BRMIX).", "definitions": "A positive shift is to a higher binding energy. It's that between two peaks of one sample, with one Fermi level, in the limit of few defects. A defect that moves the Fermi level also moves all the peaks together, which isn't counted. A charged defect's own potential is counted, with no screening by free carriers or by a nearby defect of the other sign. The initial-state part is from the Kohn–Sham core level in the ground state, and the screening part is the rest, which is negative where the electrons screen the hole better than at the reference. The final state is the one that an SCF with a closed shell reached, and there are no satellites, widths or intensities. Few atoms lie beside a dilute defect, so a shift doesn't show that its peak could be seen. A small v is a vacancy.", "lab_check": "This method missed its lab check, whose mark was a mean miss of 25%. On 36 shifts of a host's atom with one or two known bonds changed, r²SCAN's mean miss was 0.63 eV, or 56% of the measured shifts' mean size (59% in HSE06 and 52% in PBEsol). Of the 34 that were measured at 0.3 eV or more, it gave 33 the right sign and 1 almost no shift, but it gave the smaller shift of Si–H in silicon the wrong sign. All are lines of O, C, Si, Ge or As, so no metal's line was checked, and none was measured at a lone defect in a bulk crystal. They are of the same bond at a surface, at an interface or in a film, where its strain, screening and charge differ. Our shift was too large in 13 of the 14 where our defect was charged (mostly O–H), and too small in 15 of the 22 where it was neutral. On 6 shifts between two forms of a guest, mostly in heavily doped or implanted samples, r²SCAN's mean miss was 2.55 eV (89%), with every sign right. Most of that miss is from two shifts in SiO₂ between forms of opposite charge, which it made about 2.5 times too large.", "known_error": "In our tests in r²SCAN, a cell about twice as large moved 35 shifts at 16 charged defects by a mean 0.02 eV (1.5% of their mean size) and at most 0.08, and 12 shifts at 6 neutral ones by a mean 0.04 eV (6%) and at most 0.15, at a deep defect in silicon. A cutoff of 600 eV with harder PAW files for the light elements moved 20 shifts by a mean 0.01 eV (0.7%). Like atoms' core levels in the perfect cells differ by up to 0.04 eV, and mostly by under 0.01, so a shift of under 0.1 eV means little. Searching 61 defects again, with three times the random moves, found a lower state at 7 of their 183 stable charges (4%).", "notes": ["In our tests on a few gas molecules, the frozen core of this PAW file for Si made Si 2p shifts about 10% larger than all-electron ΔSCF's in PySCF with bonds to F or Cl, and about 20% with bonds to O.", "In our tests on a few gas molecules, this PAW file for Hf, with its frozen core, made Hf 4f shifts from the HfO₂ molecule's line about 0.3 eV (19%) larger than all-electron ΔSCF's in PySCF."], "lines": [{"line": "F 1s", "atom": "F1", "which": "the defect's own F", "neighbours_in_r²SCAN": "1 Hf at 2.10 Å, 2 Zr at 2.17 to 2.35 Å and 3 O at 2.43 to 2.51 Å", "Bader_charge_in_r²SCAN_e": -0.81, "against": "the line of F_O(+1) in the same crystal", "shift_eV": {"r²SCAN": -0.83, "HSE06": -0.84, "PBEsol": -0.74}, "agreement_between_methods": "The three methods agree on the sign. They span 0.10 eV, or 12% of their mean size.", "parts_in_r²SCAN_eV": {"initial_state": -0.7, "screening": -0.13}, "alignment_and_images_included_in_r²SCAN_eV": -0.34, "reference_sites_in_r²SCAN": [{"neighbours": "2 Hf at 2.14 to 2.28 Å, 1 Zr at 2.32 Å and 5 O at 2.49 to 2.73 Å", "Bader_charge_e": -0.81}]}, {"line": "Si 2p", "atom": "Si2", "which": "the defect's own Si", "neighbours_in_r²SCAN": "3 O at 1.73 to 1.80 Å", "Bader_charge_in_r²SCAN_e": 1.85, "against": "the line of Si_Hf(0) in the same crystal", "shift_eV": {"r²SCAN": -2.86, "HSE06": -2.89, "PBEsol": -2.52}, "agreement_between_methods": "The three methods agree on the sign. They span 0.37 eV, or 13% of their mean size.", "parts_in_r²SCAN_eV": {"initial_state": -2.27, "screening": -0.59}, "alignment_and_images_included_in_r²SCAN_eV": -0.15, "reference_sites_in_r²SCAN": [{"neighbours": "4 O at 1.62 to 1.71 Å and 1 Zr at 2.93 Å", "Bader_charge_e": 3.17}]}, {"line": "Hf 4f", "atom": "Hf6", "which": "the Hf whose bonds the defect changes most, or one of several such, which is on or near a site of its own, 2.1 Å from the nearest part of the defect", "neighbours_in_r²SCAN": "6 O at 2.06 to 2.20 Å and 1 F at 2.10 Å", "Bader_charge_in_r²SCAN_e": 2.66, "against": "the line of Hf in the perfect crystal", "shift_eV": {"r²SCAN": -0.34, "HSE06": -0.3, "PBEsol": -0.34}, "agreement_between_methods": "The three methods agree on the sign. They span 0.04 eV, or 12% of their mean size.", "parts_in_r²SCAN_eV": {"initial_state": -0.24, "screening": -0.1}, "alignment_and_images_included_in_r²SCAN_eV": -0.2, "reference_sites_in_r²SCAN": [{"neighbours": "7 O at 2.04 to 2.25 Å", "Bader_charge_e": 2.66}]}], "structure_in_r²SCAN": {"shape": "One F lies 0.60 Å from a 4-fold site of O, with 1 Hf at 2.10 Å, 2 Zr at 2.17 to 2.35 Å and 3 O at 2.43 to 2.51 Å. One Si lies 0.50 Å from a 7-fold site of Hf, with 3 O at 1.73 to 1.80 Å. Those two atoms are 2.93 Å apart. The site of O that holds F is of kind 2 of 4, which has 2 Hf at 2.13 to 2.25 Å and 2 Zr at 2.13 to 2.26 Å in the perfect crystal.", "largest_force_eV_per_Å": 0.04, "triplet_above_the_closed_shell_at_this_structure_and_k_point_eV": 1.52, "nearest_and_most_shifted_atoms": {"columns": "atom, x, y and z (Å from the defect's middle), Bader charge (e), and initial-state shift (eV; F 1s, Hf 4f, O 1s, Si 2p and Zr 3d) from its own site in the perfect crystal, or for one of the defect's own atoms from its reference", "rows": ["F1 0.611 -1.147 -0.672 -0.81 -0.70", "Si2 -0.611 1.147 0.672 +1.85 -2.27", "O3 -1.569 2.487 0.140 -1.49 +0.09", "O4 0.962 1.740 0.039 -1.48 +0.23", "O5 -0.258 1.698 2.347 -1.47 +0.14", "Hf6 1.936 -1.737 0.844 +2.66 -0.24", "Zr7 -1.212 -1.649 -1.739 +2.68 +0.00", "Zr8 1.524 0.711 -1.778 +2.66 +0.09", "O9 0.452 -0.641 -3.042 -1.34 -0.12", "O10 2.917 -0.283 -0.466 -1.35 -0.21", "O11 1.033 -3.472 0.176 -1.32 -0.26", "O12 -2.320 -0.354 2.071 -1.28 -0.70", "O13 0.561 -0.807 2.071 -1.29 -0.50", "O14 -1.639 -2.693 0.067 -1.31 -0.17", "O15 2.376 -2.663 -2.506 -1.32 -0.10", "O16 -2.648 -0.567 -0.672 -1.27 -0.71", "Hf17 -3.454 -1.656 0.799 +2.65 -0.48", "Zr18 -3.782 0.683 -1.779 +2.66 -0.37", "Zr19 -3.742 0.657 3.268 +2.65 -0.28", "O20 -5.133 -0.642 -0.482 -1.32 -0.33"]}, "references": {"F_O(+1)": "One F lies on a 3-fold site of O, with 2 Hf at 2.14 to 2.28 Å, 1 Zr at 2.32 Å and 5 O at 2.49 to 2.73 Å. The site of O that holds F is of kind 3 of 4, which has 2 Hf at 2.04 to 2.13 Å and 1 Zr at 2.17 Å in the perfect crystal.", "Si_Hf(0)": "One Si lies between the sites, with 4 O at 1.62 to 1.71 Å and 1 Zr at 2.93 Å. A 7-fold site of Hf is empty, 1.30 Å from the Si."}, "primitive_cell_Å": ["0.0000 5.0511 0.0000", "-0.0077 0.0000 5.0781", "5.2654 0.0000 -0.0080"], "supercell_matrix": [[-2, 1, -1], [1, -2, -1], [-1, -2, 1]], "nearest_image_Å": 12.5}, "run_times": ["r²SCAN relaxation in VASP, with core levels and a triplet's single point, 3 runs (144 atoms): 876 to 1,342 s each on 16 vCPUs (AMD EPYC).", "r²SCAN relaxation of the perfect cell in VASP, with core levels (144 atoms): 748 s on 16 vCPUs (AMD EPYC).", "r²SCAN single point in VASP, and its Bader charges in critic2, 4 runs (144 atoms): 155 to 243 s each on 16 vCPUs (AMD EPYC, Intel Xeon).", "r²SCAN single points without a core hole and with each, in VASP, from a semilocal warm-up, 5 runs (144 atoms): 381 to 1,071 s each on 16 vCPUs (AMD EPYC, Intel Xeon).", "HSE06 single point without a core hole, in VASP, from a semilocal warm-up, 4 runs (144 atoms): 1,034 to 1,279 s each on 16 vCPUs (AMD EPYC, Intel Xeon).", "HSE06 single point with a core hole, in VASP, from a semilocal warm-up, 10 runs (144 atoms): 953 to 2,101 s each on 16 vCPUs (AMD EPYC, Intel Xeon).", "PBEsol single points without a core hole and with each, in VASP, from a semilocal warm-up, 5 runs (144 atoms): 162 to 1,080 s each on 16 vCPUs (AMD EPYC, Intel Xeon).", "PBEsol single point without a core hole, in VASP, from a semilocal warm-up (144 atoms): 122 s on 16 vCPUs (AMD EPYC)."]}